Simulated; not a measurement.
{"formula": "TlAgMn2Br6", "space_group": "C2/c", "property": "relaxed structure and formation energy", "method": {"name": "r²SCAN+U+rVV10 (U = 1.7 eV on Mn)", "program": "our DFT code", "known_error": "On oxides and halides with a U in our tests, it missed measured formation enthalpies by 0.03 eV per atom and volumes by 2% on average. Its competing phases and elements may have used any of our builds. Put on one zero, their energies agreed within 0.13 meV per atom in nine of ten, but about one magnetic run in fifty ended in another state."}, "notes": ["A learned potential took the relaxation's first steps, and DFT finished it. No distortion of lower symmetry was looked for, except any that an order of spins or orbitals brings, so the crystal may be unstable against one.", "The values with spin–orbit coupling rest on a further run, with no atom moved and the spins started along c. All the others leave it out. In our tests on six compounds, our DFT code and VASP differed by 0.01 eV per atom on average in the coupling's effect on the formation energy.", "The hull is built from a list of measured and predicted phases of these elements, in the same method. Most of those were relaxed by a learned potential and then loosely by DFT, which in a few left the potential's cell as it was.", "The energies of the metals with a U, and of O₂, F₂ and Cl₂, each have a shift that is fitted to measured formation enthalpies.", "A label such as Br1 counts that element's sites, in the structure's order.", "The formation energy is relative to hcp Tl, fcc Ag, Mn's fitted energy and solid Br₂.", "Our list of phases has no other structure of this formula, so none was compared.", "In our tests on five chlorides and bromides, the gap in r²SCAN with a U was up to 1.5 eV too narrow.", "r²SCAN+U+rVV10 can choose the wrong magnetic order, or give one to a crystal that really has none."], "caution": "Some of these results are doubtful; see the notes after them.", "values": {"formation_energy_eV_per_atom": -0.941, "energy_above_hull_meV_per_atom": 104, "band_gap_eV": 3.29, "gap_is_direct": true, "least_direct_gap_eV": 3.29, "density_g_per_cm3": 4.72, "volume_Å3_per_atom": 31.73, "magnetic_order": "antiferromagnetic", "kind_of_order_is_decided_in_this_method": true, "net_moment_μB_per_formula_unit": 0.0, "formation_energy_with_spin_orbit_eV_per_atom": -0.92, "band_gap_with_spin_orbit_eV": 3.26, "dimensions_of_bonding": 3, "is_polar": false, "nearest_neighbours_Å": {"Mn–Br": 2.5, "Ag–Br": 2.61, "Tl–Br": 3.21}, "neighbours": {"Tl": "8 Br at 3.21 to 3.75 Å", "Ag": "4 Br (2 at 2.61 and 2 at 2.86 Å) [AgBr₄, with angles of 91, 99, 108 and 151°]", "Mn": "4 Br (2 at 2.50, 1 at 2.54 and 1 at 2.57 Å) [MnBr₄ tetrahedron, angles 101 to 120°]", "Br1": "1 Mn at 2.50 Å, 1 Ag at 2.86 Å (Mn–Br–Ag 126°) and 2 Tl at 3.24 and 3.35 Å", "Br2": "1 Mn at 2.50 Å, 1 Ag at 2.61 Å (Mn–Br–Ag 132°) and 1 Tl at 3.21 Å", "Br3": "2 Mn at 2.54 and 2.57 Å (108° apart) and 1 Tl at 3.75 Å"}, "shortest_distances_of_other_pairs_Å": {"Tl–Ag": 3.9}, "lowest_mixture_of_other_formulas": [{"formula": "TlMnBr3", "space_group": "Pnma", "share_of_atoms": 0.5, "formation_energy_eV_per_atom": -1.159, "structure_is_by_analogy": true}, {"formula": "MnBr2", "space_group": "P-3m1", "share_of_atoms": 0.3, "formation_energy_eV_per_atom": -1.259, "structure_is_from": "the Materials Project"}, {"formula": "AgBr", "space_group": "Fm-3m", "share_of_atoms": 0.2, "formation_energy_eV_per_atom": -0.436, "structure_is_from": "the Materials Project"}], "energy_above_that_mixture_meV_per_atom": 104}, "structure": {"cell": {"a": 14.453, "b": 12.238, "c": 7.691, "beta": 111.07}, "sites": [["Tl", "4e", 0, 0.1536, 0.25], ["Ag", "4e", 0, 0.7937, 0.25], ["Mn", "8f", 0.1889, 0.4372, 0.229], ["Br", "8f", 0.1259, 0.0543, 0.6579], ["Br", "8f", 0.1427, 0.2603, 0.058], ["Br", "8f", 0.122, 0.4097, 0.4931]], "relaxed_in": "r²SCAN+U+rVV10 (U = 1.7 eV on Mn)", "before_relaxation": {"source": "a calculated one from the Alexandria database", "space_group": "C2/c", "cell": {"a": 14.361, "b": 14.015, "c": 7.765, "beta": 109.91}, "sites": [["Tl", "4e", 0, 0.1171, 0.25], ["Ag", "4e", 0, 0.767, 0.25], ["Mn", "8f", 0.1904, 0.4269, 0.205], ["Br", "8f", 0.125, 0.0768, 0.6878], ["Br", "8f", 0.1282, 0.2663, 0.0765], ["Br", "8f", 0.1299, 0.4382, 0.4784]]}}, "notes_on_the_results": {"notes": ["The crystal's relaxation moved far from the starting structure.", "Through its 8 Br, Tl shares edges with 2 Tl, 3 Ag and 2 Mn, and corners with 6 Mn. Through its 4 Br, Ag shares edges with 3 Tl, and corners with 4 Mn. Through its 4 Br, Mn shares an edge with 1 Tl, and corners with 3 Tl, 2 Ag and 2 Mn (Mn–Br–Mn 108°).", "Occupations of the d shells' natural orbitals, out of 1 for each spin, with U = 1.7 eV on Mn: Mn, majority 1.00 × 3, 0.99 × 2 and minority 0.08 × 2, 0.06, 0.03 × 2.", "The band gap is direct, at Γ."]}, "run_times": {"relaxation_and_ground_state": ["The learned potential PET-OMat, first guess at the structure, which DFT may not use (20 atoms): 7 s on 4 vCPUs (AMD EPYC).", "Our DFT code, r²SCAN+U+rVV10 single point, 12 runs (spin-polarised): from 10 s (20 atoms, 12 k-points, light settings) to 25 s (20 atoms, 24 k-points, light settings) on 16 vCPUs (Intel Xeon), summing to 3.6 min.", "Our DFT code, r²SCAN+U+rVV10 single point, 3 runs (20 atoms, 12 k-points, spin-polarised, light settings): 25 to 29 s each on 4 vCPUs (Intel Xeon), summing to 83 s.", "Our DFT code, r²SCAN+U+rVV10 relaxation, 4 runs (20 atoms, spin-polarised): from 19 s (18 k-points, 2 steps) to 90 s (75 k-points, 4 steps) on 16 vCPUs (Intel Xeon), summing to 3.0 min.", "Our DFT code, r²SCAN+U+rVV10 single point with band energies, 3 runs (20 atoms, spin-polarised): from 26 s (75 k-points, bands at 22 k-points) to 89 s (75 k-points, bands at 76 k-points) on 16 vCPUs, summing to 2.4 min.", "Our DFT code, r²SCAN+U+rVV10+SOC single point with band energies (20 atoms, 12 k-points, bands at 14 k-points): 59 s on 16 vCPUs (Intel Xeon).", "Together these used 2.8 vCPU-hours."]}}